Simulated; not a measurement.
{"film": "amorphous In–Al–Zn oxide (In:Al:Zn = 3:1:2)", "defect": "one added H", "series": "Added H atoms in amorphous In–Al–Zn oxide (In:Al:Zn = 3:1:2), from site to site", "method": "Plane-wave PAW DFT in our DFT code, at the one k-point (¼, ¼, ¼) and at the film's own fixed lattice. r²SCAN found the structures, with the middle of a smooth cutoff at 330 eV in the searches and then at 540 eV. HSE06, DD-PBE0 and HISS are single points at those structures, at 510 eV. DD-PBE0 has 1/ε∞ = 0.274 of exact exchange, by the film's calculated ε∞, and HISS is a double range-separated hybrid. An even number of electrons was relaxed without spin, and then tested for a lower magnetic state in r²SCAN, but in the hybrids only at saddles with a narrow gap. \"HSE06, relaxed\" is no single point, but has each structure converged again in HSE06. At each charge DFT relaxed starting structures about the site, and for a full shell that stayed there a learned potential proposed more. The lowest form at the site was taken, which needn't be the lowest in the cell. Where hops were searched, it then settled, step by step, into any lower minimum that it reaches with its electrons kept, either over less than 0.2 eV or, if that minimum is no hop away, by a way no higher than its lowest hop. Values are for the settled form unless they say otherwise. H was searched throughout one sphere, of radius 3.5 Å about an O, so its forms lie at different places. At +1 it's a hydroxyl. At −1 it was searched as H⁻ on metal, and separately as a hydroxyl beside two electrons that metals trap within 4.2 Å of the H, and a level takes the lower of those in each method unless it says otherwise. That second search mostly began by drawing two metals together as the O between them made way, or by making room for a lone pair on any Sn, Sb or Ge. It had no learned potential, hops or settling, so how fast its form arises is unknown, and charge 0 wasn't started from it. A hop moves an O or H by over 1.5 Å to another site, or changes what an H is bonded to. It keeps any trapped electrons at every minimum and saddle on its way, and in r²SCAN has a barrier back of at least 0.15 eV. Its barrier is r²SCAN's highest saddle over the start, with no zero-point energy or correction for images. Where it has several, those within 0.1 eV of that one were tested too, and some lower ones, as where its prefactor is large. Its rate adds the waiting time over any of them that lengthens the wait by a quarter or more in some method. An untested one may still be the slowest. A rate is along that one way, and counts no time in any minimum but the start. A hop's end may fall further. A single hop may be undone, so these aren't the activation energies of diffusion. Climbing-image nudged elastic bands (NEBs) ran towards the likeliest neighbouring minima. A saddle was sought at each hump, and any that converged was relaxed down both sides, until saddles, or NEBs with no hump, joined the two ends, or a few rounds had run. The lowest hops found are given, with each sort of end in turn. Rates are from harmonic transition-state theory with quantum modes and no thermal expansion, times Skodje and Truhlar's tunnelling factor for a parabolic barrier. A prefactor is one saddle's rate divided by exp(−barrier/kT), so it includes the zero-point energy, which the barrier leaves out. Every method's rate has r²SCAN's prefactor, in which any other mode within 15 cm⁻¹ of zero counts as 15. The modes are the whole cell's, at the lower cutoff. Structures and charges are r²SCAN's. A metal counts as bonded to O and to H within 2.65 and 2.45 Å for In, 2.35 and 2.2 Å for Al and 2.5 and 2.25 Å for Zn. A bond to O is broken or made if it passes that by 0.15 Å on both sides. Coordinates are in Å from the O, the vacant site, the H or the middle of two H.", "film's_making": "The film is modelled by 6 cubic and periodic cells of 154 atoms, with no surface and no hydrogen of their own. They're fully oxidised (In at +3, Al at +3, Zn at +2), so no cation dopes them, and they have no carriers. A learned potential cooled each from a melt, at 30 K/ps from 1,900 to 700 K, at no pressure. Its cations began mixed at random, and cells so small can't show whether they would separate. r²SCAN relaxed the cells to zero pressure, though a cube keeps a shear stress, mostly of 1 to 2 GPa, and aged them: it put a vacancy (neutral, and +2) or a proton at each O, or a hydride beside each metal atom, relaxed, undid that and relaxed again, and kept forms that were over 0.04 eV lower with no O–O or metal–metal bond. A wider search can still find lower ones. A sputtered or ALD film isn't made so, and its structure may differ.", "known_errors": "A random sample of defects was repeated, across some tens of amorphous oxides of In or Sn with various other cations. At the same structures, 55 r²SCAN barriers differed in VASP by 0.04 eV (root mean square; 5% of their mean). Against the RPA at the same structures, 227 barriers differed by 14% of their mean in r²SCAN, 8% in HSE06, 7% in DD-PBE0 and 18% in HISS (root mean squares). On average r²SCAN's were 7% lower, and HISS's 7% higher. The following tests are of the same methods in amorphous In–Ga–Zn oxides, and not in this film. At 34 sites r²SCAN's search was repeated with twice the effort and another seed. Of their 50 lowest barriers, 37 stayed within 0.05 eV. The rest moved by a median of 24%, and three several-fold, mostly as the defect began in another form. At the full cutoff and with opposite finite differences, 12 hops' r²SCAN prefactors moved by 0.08 of a decade (root mean square; 20%), but the harmonic approximation itself wasn't tested. Converged again in cells eight times as large, in r²SCAN at the lower cutoff, 61 barriers moved by 0.10 eV (root mean square; 12% of their mean), and most where the defect rearranges the film widely. Nine more had saddles whose filled level lay over r²SCAN's conduction edge or within 0.3 eV of it, and at least four of those ionised. Even with their electrons kept at the defect, the nine fell by 25% on average (17% in HSE06 at those structures), and two by over 75%. ", "lab_check": "Nothing that this method gives for defects in this film has been checked against measurements. Against six measured amorphous oxides with Sn or Mg, HSE06's gaps were on average 31% too narrow, and HISS's and DD-PBE0's 12 and 15% off (root mean squares). What follows is of the same method in oxides of In, Ga and Zn alone. We found no measurement of single hops in a film, or of H⁻'s, so only H⁺'s long-range diffusion was tested. For H⁺ in crystalline In₂O₃, HSE06's diffusivity at 450 °C was 6 times the measured one, within our bar of 30 times, but its activation energy was 44% (0.21 eV) too high, which misses our bar of 25%. In amorphous InGaZnO₄, HSE06's diffusivity (a geometric mean of eight cells) was off from four measured ones by a factor of 12 (from the logarithms' root mean square), within the bar of 30, being about 12 times too low at 100 °C and 19 times too high at 400. Its activation energy was 54% (0.44 eV) over the slope through those four, which misses the bar of 25%, and the other methods' were 46 to 68% over. The search was widened after the first comparison, in which HSE06 had a factor of 14 and 61%. The four are from one study, by way of a later paper's figure, of films rich in H whose ratio we took to be 1:1:1, and don't lie on one line: deuterium's slope up to 200 °C is 0.89 eV, and H's from 300 °C is 1.29. In crystalline ZnO, where we set no bar as measured slopes disagree, HSE06's diffusivity at 300 °C was about 85 times two measured ones, which traps may lower. Models of films' anneals and transistors' drift that were built on like calculations have missed their tests against measurements.", "cell": {"atoms": "In33 Al11 Zn22 O88", "side_Å": 12.61, "film's_density_g/cm³": 5.88}, "site": "cell 5, site 90, an O that was chosen at random, apart from its cell's others", "charges": [{"charge": "+1", "start": {"hydrogen_is": "a hydroxyl", "hydrogen": [{"nearest_O_Å": 0.97, "next_O_Å": 2.7, "between_those_O_Å": 3.01, "nearest_O's_metals": "In at 2.23 Å (6 O), In at 2.25 Å (6 O), In at 2.29 Å (6 O)", "Bader_charge_e": 0.58}]}, "search": "18 relaxations at neighbouring places, 22 NEBs and 29 saddles", "hops": [{"hop": "the proton moves to another O", "saddles_on_the_way": 1, "H_moves_Å": [1.79], "film's_change": {"furthest_move": "In by 0.53 Å", "move_over_0.5_Å": "1 In", "bonds_broken": "1 In–O"}, "saddle": {"its_unstable_mode_moves_most": "H", "hydrogen": [{"nearest_O_Å": 1.198, "next_O_Å": 1.27, "between_those_O_Å": 2.46, "nearest_O's_metals": "In at 2.17 Å (5 O), In at 2.19 Å (6 O), In at 2.20 Å (6 O)", "Bader_charge_e": 0.61}], "atoms_within_3.5_Å_of_the_moving_H_xyz": "H 0.00 0.00 0.00; O -0.31 1.13 -0.24; O 0.28 -1.16 0.43; In -0.80 1.34 1.87; Zn 1.87 -1.44 -0.63; O 2.67 0.40 -0.58; In -1.52 -2.35 0.00; In 1.48 2.40 -0.24; In -2.38 1.33 -0.96; O -2.64 -0.85 -0.87; O 1.31 2.15 1.79; O -2.75 1.06 1.24; In 0.41 -1.77 2.72; O 0.25 0.33 3.29; O -1.49 -2.25 2.11", "imaginary_wavenumber_cm⁻¹": 891}, "end": {"hydrogen_is": "a hydroxyl", "hydrogen": [{"nearest_O_Å": 0.999, "next_O_Å": 1.75, "between_those_O_Å": 2.75, "nearest_O's_metals": "Zn at 1.96 Å (4 O), In at 2.26 Å (5 O), In at 2.46 Å (5 O)", "Bader_charge_e": 0.61}]}, "end_over_the_start_eV": {"r²SCAN": 0.08, "HSE06": -0.07, "DD-PBE0": -0.09, "HISS": -0.19, "HSE06, relaxed": -0.07}, "barrier_eV": {"r²SCAN": 0.28, "HSE06": 0.16, "DD-PBE0": 0.16, "HISS": 0.14, "HSE06, relaxed": 0.18}, "barrier's_range_across_methods": {"eV": 0.14, "percent_of_their_mean": 75}, "zero-point_change_eV": -0.09, "rates": {"100 °C": {"prefactor_THz": 530.0, "log10_of_the_rate_per_second": {"r²SCAN": 10.9, "HSE06": 12.5, "DD-PBE0": 12.5, "HSE06, relaxed": 12.3}, "range_in_decades": 1.6, "H's_rate_over_D's": 4.6}, "250 °C": {"prefactor_THz": 180.0, "log10_of_the_rate_per_second": {"r²SCAN": 11.5, "HSE06, relaxed": 12.5}, "range_in_decades": 1.0, "H's_rate_over_D's": 3.0}, "400 °C": {"prefactor_THz": 98.0, "log10_of_the_rate_per_second": {"r²SCAN": 11.9}, "H's_rate_over_D's": 2.4}}, "notes": ["No rate is given where the highest saddle counted, with its zero-point energy, is under 2kT, or where it would pass kT/h, as the theory then fails."]}, {"hop": "the proton moves to another O", "saddles_on_the_way": 1, "H_moves_Å": [2.16], "film's_change": {"furthest_move": "O by 0.35 Å"}, "saddle": {"its_unstable_mode_moves_most": "H", "hydrogen": [{"nearest_O_Å": 1.228, "next_O_Å": 1.27, "between_those_O_Å": 2.44, "nearest_O's_metals": "In at 2.16 Å (6 O), In at 2.28 Å (6 O), In at 2.32 Å (6 O)", "Bader_charge_e": 0.59}], "atoms_within_3.5_Å_of_the_moving_H_xyz": "H 0.00 0.00 0.00; O 0.49 -0.01 1.12; O -0.96 -0.01 -0.84; In -1.78 -0.43 1.06; In 1.75 0.70 -2.10; O 1.06 -1.29 -2.36; Zn -1.50 1.68 -1.89; In 2.51 0.66 1.50; O -1.98 1.60 1.68; Zn -0.26 2.29 2.09; O 0.31 2.17 -2.27; In -0.97 -1.33 -2.73; O 3.12 0.54 -0.51; In 0.40 -0.86 3.24; O -1.76 -2.69 1.14", "imaginary_wavenumber_cm⁻¹": 1254}, "end": {"hydrogen_is": "a hydroxyl", "hydrogen": [{"nearest_O_Å": 0.975, "next_O_Å": 2.06, "between_those_O_Å": 2.76, "nearest_O's_metals": "In at 2.14 Å (6 O), Zn at 2.14 Å (4 O), In at 2.35 Å (5 O)", "Bader_charge_e": 0.57}]}, "end_over_the_start_eV": {"r²SCAN": -0.06, "HSE06": -0.09, "DD-PBE0": -0.09, "HISS": -0.07, "HSE06, relaxed": -0.07}, "barrier_eV": {"r²SCAN": 0.6, "HSE06": 0.61, "DD-PBE0": 0.63, "HISS": 0.72, "HSE06, relaxed": 0.62}, "barrier's_range_across_methods": {"eV": 0.13, "percent_of_their_mean": 20}, "zero-point_change_eV": -0.13, "rates": {"100 °C": {"prefactor_THz": 940.0, "log10_of_the_rate_per_second": {"r²SCAN": 6.9, "HSE06": 6.8, "DD-PBE0": 6.5, "HISS": 5.2, "HSE06, relaxed": 6.6}, "range_in_decades": 1.7, "H's_rate_over_D's": 7.5}, "250 °C": {"prefactor_THz": 160.0, "log10_of_the_rate_per_second": {"r²SCAN": 8.5, "HSE06": 8.4, "DD-PBE0": 8.2, "HISS": 7.2, "HSE06, relaxed": 8.3}, "range_in_decades": 1.2, "H's_rate_over_D's": 3.6}, "400 °C": {"prefactor_THz": 71.0, "log10_of_the_rate_per_second": {"r²SCAN": 9.4, "HSE06": 9.3, "DD-PBE0": 9.2, "HISS": 8.4, "HSE06, relaxed": 9.2}, "range_in_decades": 1.0, "H's_rate_over_D's": 2.7}}}, {"hop": "the proton moves to another O", "saddles_on_the_way": 1, "H_moves_Å": [1.63], "film's_change": {"furthest_move": "In by 0.26 Å"}, "saddle": {"its_unstable_mode_moves_most": "H", "hydrogen": [{"nearest_O_Å": 1.249, "next_O_Å": 1.31, "between_those_O_Å": 2.55, "nearest_O's_metals": "Zn at 2.00 Å (4 O), In at 2.25 Å (5 O), In at 2.28 Å (5 O)", "Bader_charge_e": 0.6}], "atoms_within_3.5_Å_of_the_moving_H_xyz": "H 0.00 0.00 0.00; O 0.11 -0.29 -1.21; O -0.09 0.51 1.20; In 1.02 1.71 -1.69; In -2.30 0.41 1.21; O -2.51 0.80 -0.78; Zn 0.66 -2.17 -1.64; O 2.49 1.46 -0.18; In 1.77 1.50 1.80; In -1.85 -0.38 -2.38; O -2.30 -1.83 1.21; O 2.87 -0.54 1.55; Zn 1.94 -2.29 1.67", "imaginary_wavenumber_cm⁻¹": 1327}, "end": {"hydrogen_is": "a hydroxyl", "hydrogen": [{"nearest_O_Å": 0.978, "next_O_Å": 2.3, "between_those_O_Å": 2.77, "nearest_O's_metals": "Zn at 2.01 Å (4 O), In at 2.29 Å (5 O), In at 2.37 Å (5 O)", "Bader_charge_e": 0.6}]}, "end_over_the_start_eV": {"r²SCAN": 0.16, "HSE06": 0.16, "DD-PBE0": 0.17, "HISS": 0.21, "HSE06, relaxed": 0.19}, "barrier_eV": {"r²SCAN": 0.69, "HSE06": 0.8, "DD-PBE0": 0.84, "HISS": 1.02, "HSE06, relaxed": 0.82}, "barrier's_range_across_methods": {"eV": 0.33, "percent_of_their_mean": 40}, "zero-point_change_eV": -0.16, "rates": {"100 °C": {"prefactor_THz": 3300.0, "log10_of_the_rate_per_second": {"r²SCAN": 6.2, "HSE06": 4.7, "DD-PBE0": 4.1, "HISS": 1.8, "HSE06, relaxed": 4.5}, "range_in_decades": 4.5, "H's_rate_over_D's": 8.6}, "250 °C": {"prefactor_THz": 430.0, "log10_of_the_rate_per_second": {"r²SCAN": 8.0, "HSE06": 6.9, "DD-PBE0": 6.5, "HISS": 4.8, "HSE06, relaxed": 6.8}, "range_in_decades": 3.2, "H's_rate_over_D's": 3.9}, "400 °C": {"prefactor_THz": 170.0, "log10_of_the_rate_per_second": {"r²SCAN": 9.1, "HSE06": 8.2, "DD-PBE0": 7.9, "HISS": 6.6, "HSE06, relaxed": 8.1}, "range_in_decades": 2.5, "H's_rate_over_D's": 2.8}}}]}, {"charge": "−1", "start": {"hydrogen_is": "H on metal", "hydrogen": [{"nearest_O_Å": 2.522, "its_metals": "Zn at 1.68 Å (3 O), Zn at 1.76 Å (4 O)", "Bader_charge_e": -0.44}]}, "search": "22 relaxations at neighbouring places, 16 NEBs and 18 saddles", "ionising": "It can give electrons to the conduction band, as it becomes a hydroxyl. In r²SCAN the lowest such way found has its top 0.80 eV over the start. That is only an upper bound, and has no rate, since the band lies well over its true edge at this k-point.", "hops": [{"hop": "H moves among the metals", "saddles_on_the_way": 1, "H_moves_Å": [3.87], "film's_change": {"furthest_move": "Zn by 0.96 Å", "move_over_0.5_Å": "1 Zn, 2 O and 1 In", "bonds_broken": "1 In–O", "bonds_made": "2 In–O and 2 Zn–O"}, "saddle": {"its_unstable_mode_moves_most": "H", "hydrogen": [{"nearest_O_Å": 2.449, "its_metals": "In at 1.92 Å (5 O)", "Bader_charge_e": -0.46}], "atoms_within_3.5_Å_of_the_moving_H_xyz": "H 0.00 0.00 0.00; In -0.18 -0.10 1.91; O 0.77 -1.99 1.21; O -1.53 1.44 1.41; Zn 1.70 0.82 -1.75; In -1.53 -0.80 -1.98; O 0.52 -0.40 -2.67; O 2.76 -0.11 -0.19; Al 2.20 -1.78 0.15; O -1.92 1.24 -1.84; Zn -0.76 -3.07 0.40; O -3.27 -0.63 -0.01; O 1.52 1.20 2.72; O -1.32 -2.75 -1.42; In -3.06 1.48 -0.11", "imaginary_wavenumber_cm⁻¹": 148}, "end": {"hydrogen_is": "H on metal", "hydrogen": [{"nearest_O_Å": 2.446, "its_metals": "Zn at 1.66 Å (3 O), In at 1.88 Å (5 O)", "Bader_charge_e": -0.41}]}, "end_over_the_start_eV": {"r²SCAN": -0.32, "HSE06": -0.24, "DD-PBE0": -0.24, "HISS": -0.26, "HSE06, relaxed": -0.2}, "barrier_eV": {"r²SCAN": 0.36, "HSE06": 0.4, "DD-PBE0": 0.41, "HISS": 0.48, "HSE06, relaxed": 0.4}, "barrier's_range_across_methods": {"eV": 0.12, "percent_of_their_mean": 29}, "zero-point_change_eV": -0.06, "rates": {"100 °C": {"prefactor_THz": 5.5, "log10_of_the_rate_per_second": {"r²SCAN": 7.9, "HSE06": 7.4, "DD-PBE0": 7.3, "HISS": 6.3, "HSE06, relaxed": 7.4}, "range_in_decades": 1.6, "H's_rate_over_D's": 1.6}, "250 °C": {"prefactor_THz": 3.9, "log10_of_the_rate_per_second": {"r²SCAN": 9.1, "HSE06": 8.7, "DD-PBE0": 8.7, "HISS": 8.0, "HSE06, relaxed": 8.8}, "range_in_decades": 1.1, "H's_rate_over_D's": 1.4}, "400 °C": {"prefactor_THz": 3.3, "log10_of_the_rate_per_second": {"r²SCAN": 9.8, "HSE06": 9.5, "DD-PBE0": 9.5, "HISS": 8.9, "HSE06, relaxed": 9.6}, "range_in_decades": 0.9, "H's_rate_over_D's": 1.3}}}, {"hop": "H moves among the metals", "saddles_on_the_way": 2, "H_moves_Å": [3.69], "film's_change": {"furthest_move": "Zn by 1.01 Å", "move_over_0.5_Å": "1 Zn and 1 O", "bonds_made": "1 Zn–O"}, "saddle": {"its_unstable_mode_moves_most": "H", "hydrogen": [{"nearest_O_Å": 2.094, "its_metals": "In at 1.71 Å (4 O)", "Bader_charge_e": -0.31}], "atoms_within_3.5_Å_of_the_moving_H_xyz": "H 0.00 0.00 0.00; In 0.85 0.51 -1.39; O -0.27 -0.05 2.08; O -2.46 -0.26 -0.56; O 2.57 0.59 0.10; In -2.24 -0.57 1.47; O 0.19 -1.50 -2.30; In 1.75 0.55 2.08; O -0.56 2.11 -1.85; Zn -2.35 1.52 -1.46; In -1.89 -1.39 -2.30", "imaginary_wavenumber_cm⁻¹": 137}, "end": {"hydrogen_is": "H on metal", "hydrogen": [{"nearest_O_Å": 2.405, "its_metals": "In at 1.81 Å (4 O), In at 2.39 Å (6 O)", "Bader_charge_e": -0.42}]}, "end_over_the_start_eV": {"r²SCAN": 0.2, "HSE06": 0.25, "DD-PBE0": 0.25, "HISS": 0.28, "HSE06, relaxed": 0.25}, "barrier_eV": {"r²SCAN": 0.47, "HSE06": 0.51, "DD-PBE0": 0.52, "HISS": 0.58, "HSE06, relaxed": 0.54}, "barrier's_range_across_methods": {"eV": 0.11, "percent_of_their_mean": 22}, "zero-point_change_eV": -0.01, "rates": {"100 °C": {"prefactor_THz": 0.14, "log10_of_the_rate_per_second": {"r²SCAN": 4.8, "HSE06": 4.2, "DD-PBE0": 4.1, "HISS": 3.3, "HSE06, relaxed": 3.9}, "range_in_decades": 1.5, "H's_rate_over_D's": 1.1}, "250 °C": {"prefactor_THz": 0.13, "log10_of_the_rate_per_second": {"r²SCAN": 6.6, "HSE06": 6.2, "DD-PBE0": 6.1, "HISS": 5.5, "HSE06, relaxed": 5.9}, "range_in_decades": 1.1, "H's_rate_over_D's": 1.1}, "400 °C": {"prefactor_THz": 0.14, "log10_of_the_rate_per_second": {"r²SCAN": 7.6, "HSE06": 7.3, "DD-PBE0": 7.2, "HISS": 6.8, "HSE06, relaxed": 7.1}, "range_in_decades": 0.9, "H's_rate_over_D's": 1.1}}}]}], "note_on_the_runs": "A run of rough relaxations has up to four, with the time of all and the steps of the longest.", "run_times": ["rough r²SCAN relaxations of a search, in our DFT code, 11 runs (155 atoms): 189 to 1,033 s each on 4 vCPUs (AMD EPYC, Intel Xeon).", "rough r²SCAN bands, with their saddles and descents, in our DFT code, 38 runs (155 atoms): 210 to 5,527 s each on 4 vCPUs (AMD EPYC, Intel Xeon).", "r²SCAN saddle search and single point, in our DFT code, 6 runs (155 atoms): 238 to 443 s each on 8 vCPUs (AMD EPYC, Intel Xeon).", "single points in HSE06, DD-PBE0, HISS, with the search for lower states, in our DFT code, 7 runs (155 atoms): 1,081 to 1,569 s each on 16 vCPUs (Intel Xeon).", "HSE06 saddle search and single point, in our DFT code, 5 runs (155 atoms): 897 to 1,607 s each on 16 vCPUs (AMD EPYC, Intel Xeon).", "r²SCAN relaxation and single point, in our DFT code, 5 runs (155 atoms): 192 to 346 s each on 8 vCPUs (AMD EPYC, Intel Xeon).", "HSE06 relaxation and single point, in our DFT code, 2 runs (155 atoms): 432 to 509 s each on 16 vCPUs (AMD EPYC, Intel Xeon).", "the whole cell's rough r²SCAN force constants, by finite differences, in our DFT code, 7 runs (155 atoms): 146 to 175 s each on one H100.", "single points in HSE06, DD-PBE0, HISS, with the search for lower states, in our DFT code, 3 runs (155 atoms): 39 to 50 s each on one H100.", "HSE06 relaxation and single point, in our DFT code, 3 runs (155 atoms): 20 to 26 s each on one H100."]}